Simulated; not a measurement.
{"film": "amorphous Ga₂O₃", "defect": "one H in an oxygen vacancy", "method": "Plane-wave PAW DFT in VASP 6.6.1, with the potentials In_d, Ga_d_GW, Zn, O and H, at 450 eV, in a periodic amorphous cell of about 72 metal atoms, made self-consistent at the one k-point (¼, ¼, ¼). Each run begins with a rough one in PBEsol, which in a charged cell gives a BRMIX warning, as it starts from neutral atoms. Every run is a single point at a structure that r²SCAN relaxed in our DFT code, in a cell that a learned potential had quenched. A defect's structure is a minimum from a search about one site. It needn't be the lowest there, nor its charge the stable one. The cell has one defect for about 100 O, and a uniform background cancels any charge. Its O are matched to the perfect film's by the least movement, which also names any vacant site, and a distance from the defect is from the nearest of that site and its H. r²SCAN and LAK are meta-GGAs, and HSE06 is a screened hybrid. A quadrupole coupling, as NMR sees it, is C_Q = eQV_zz/h, where V_zz is the largest principal value in size of the electric field gradient at the nucleus, with the atoms at rest and no spin. η is that tensor's asymmetry, from 0 to 1, and near 1 the sign of C_Q means little. Q is 2.85783 for ²H, −25.58 for ¹⁷O, 772 for ¹¹⁵In, 107 for ⁷¹Ga and 122 for ⁶⁷Zn, in mb (Pyykkö, Mol. Phys. 116, 1328, 2018), the last good to 8%. The cores are frozen, so their polarisation is left out. The atoms described are any H, any hydroxyl's O, the nearest metal to any H on metal and, where electrons are trapped, the nearby metal or pair of metals whose spheres gain most s electrons in r²SCAN. Beside an H, those must also match the metals that hold the electrons in our DFT code. If that leaves no O or no metal, the most changed one is added, which is that within 4 Å whose 1s level the defect moves most, up or down. In, Ga and Zn count as bonded to O within 2.65, 2.35 and 2.5 Å, and to H within 2.45, 2.2 and 2.25, and H to O within 1.3.", "film's_making": "The film is modelled by 8 cubic, periodic and stoichiometric cells of 180 atoms, with no surface and no hydrogen of their own. A learned potential cooled each from a melt, at 10 K/ps from 1,900 to 700 K, at no pressure. r²SCAN relaxed the cells to zero pressure, though a cube keeps a shear stress of about 1 GPa, and aged them: it put a vacancy (neutral, and +2) or a proton at each O, or a hydride beside each metal atom, relaxed, undid that and relaxed again, and kept any form that was over 0.04 eV lower with no O–O or metal–metal bond. A wider search can still find lower ones. A sputtered or ALD film isn't made so, and its structure may differ.", "known_errors": "Against PySCF's r²SCAN with all electrons in 11 small molecules, the gradients at In, Ga and Zn were on average 10 to 12% too small with the usual potentials, and 2 to 4% with semicore ones, which free the next s and p shells. With either they were about 4% too small at O, and 3% too large at H. In four cells of amorphous InGaZnO₄, semicore potentials raised In's by 10%, Ga's by 9% and Zn's by 4%. No value here is corrected for that. In five defects' cells with the usual potentials, a cutoff of 600 eV or four k-points moved an element's in r²SCAN by under 1% on average. No larger cell was tried, and no second code has repeated a film.", "lab_check": "Against seven measured couplings of Zn, Ga and O in crystalline oxides and hydroxides, r²SCAN's median miss was 20%, which misses our bar of 15%, LAK's 20% and HSE06's 18%. r²SCAN's were 20 to 26% too small at three Ga, 43% at the one Zn, and up to 17% too large at three O. With semicore potentials, which we tried afterwards, its median miss was 18%. We found none at In or H, or in a film.", "series": "Quadrupole couplings: single H atoms in oxygen vacancies in amorphous Ga₂O₃", "cell": {"name": "cell 5, site 165", "atoms_with_no_defect": "Ga72 O108", "side_Å": 12.87, "film's_density_g/cm³": 5.26}, "charge": "−1", "hydrogen_is": "H on metal", "metals_about_the_vacant_site_in_the_perfect_film": "Ga3", "atoms_within_4_Å_of_the_defect_or_described_below,_by_their_numbers_in_this_cell,_xyz_in_Å": "the vacant site: -0.26 0.34 -0.02; H 179: 0.00 0.00 0.00; Ga 4: 0.35 -0.70 1.48; Ga 41: 0.63 -0.11 -1.78; O 106: -1.55 1.92 -0.32; Ga 20: -2.46 0.38 -0.15; O 108: -0.44 -1.66 -1.74; O 119: 2.17 0.61 -1.04; O 93: -0.66 0.48 2.53; O 80: -2.19 -1.29 0.55; O 168: 0.51 -2.47 0.67; O 143: 2.16 -0.28 1.52; O 126: -0.14 1.33 -2.73; Ga 27: -1.18 -2.75 -0.31; Ga 22: -0.81 2.81 -1.72; Ga 2: 2.78 1.34 0.63; O 130: -3.07 -0.01 -1.84; Ga 59: -2.33 2.81 1.31; O 115: 1.87 2.81 1.37; O 75: -3.53 1.32 1.02; Ga 42: -0.49 2.55 2.85; O 160: 0.48 3.78 -0.93; O 97: 1.55 -1.08 -3.26; O 142: 0.07 -1.95 3.24", "about_this_form": ["Its H is bonded as at charge +1, and metals nearby trap the two further electrons. Except in Ga-rich films with no In, such forms nearly always lie over their site's form at +1 in HSE06, even with the Fermi level at the conduction edge."], "nuclei": [{"nucleus": "²H of atom 179", "is": "an H on metal", "neighbours_(and_how_many_O_each_metal_has)": "Ga at 1.67 Å (4 O), Ga at 1.89 Å (4 O); nearest O at 2.44 and 2.48 Å", "C_Q_MHz": {"r²SCAN": 0.065, "LAK": 0.067, "HSE06": 0.068}, "η": {"r²SCAN": 0.23, "LAK": 0.23, "HSE06": 0.23}}, {"nucleus": "¹⁷O of atom 130", "is": "the most changed O within 4 Å", "neighbours_(and_how_many_O_each_metal_has)": "Ga at 1.83 Å (4 O), Ga at 1.88 Å (4 O), Ga at 1.90 Å (4 O)", "from_the_defect_Å": 3.37, "in_the_perfect_film": "Ga at 1.86 Å (4 O), Ga at 1.89 Å (5 O), Ga at 1.89 Å (5 O)", "moved_from_there_Å": 0.14, "in_the_perfect_film_in_r²SCAN": {"C_Q_MHz": 5.65, "η": 0.42}, "C_Q_MHz": {"r²SCAN": 5.92, "LAK": 5.49, "HSE06": 6.13}, "η": {"r²SCAN": 0.43, "LAK": 0.46, "HSE06": 0.41}}, {"nucleus": "⁷¹Ga of atom 4", "is": "the nearest metal to an H on metal", "neighbours": "O at 1.86, 1.88, 1.95 and 2.17 Å; H at 1.67 Å; nearest metal Ga at 2.94 Å", "from_the_defect_Å": 1.67, "in_the_perfect_film": "O at 1.86, 1.88, 1.97, 1.98 and 2.04 Å; nearest metal Ga at 2.95 Å", "moved_from_there_Å": 0.09, "in_the_perfect_film_in_r²SCAN": {"C_Q_MHz": -12.9, "η": 0.37}, "C_Q_MHz": {"r²SCAN": -14.7, "LAK": -14.8, "HSE06": -15.6}, "η": {"r²SCAN": 0.72, "LAK": 0.72, "HSE06": 0.67}}, {"nucleus": "⁷¹Ga of atom 59", "is": "a metal with a share of the trapped electrons", "neighbours": "O at 1.94, 1.96, 2.02 and 2.02 Å; nearest metal Ga at 2.42 Å", "from_the_defect_Å": 3.49, "in_the_perfect_film": "O at 1.88, 1.89, 1.93, 1.94 and 2.00 Å; nearest metal Ga at 2.93 Å", "moved_from_there_Å": 1.17, "s_electrons_gained_in_r²SCAN": 0.13, "in_the_perfect_film_in_r²SCAN": {"C_Q_MHz": 20.7, "η": 0.97}, "C_Q_MHz": {"r²SCAN": -15.0, "LAK": -17.0, "HSE06": -16.7}, "η": {"r²SCAN": 0.45, "LAK": 0.39, "HSE06": 0.4}}, {"nucleus": "⁷¹Ga of atom 42", "is": "a metal with a share of the trapped electrons", "neighbours": "O at 1.89, 2.03, 2.04 and 2.10 Å; nearest metal Ga at 2.42 Å", "from_the_defect_Å": 3.63, "in_the_perfect_film": "O at 1.81, 1.83, 1.84 and 1.92 Å; nearest metal Ga at 3.10 Å", "moved_from_there_Å": 0.25, "s_electrons_gained_in_r²SCAN": 0.1, "in_the_perfect_film_in_r²SCAN": {"C_Q_MHz": 21.0, "η": 0.93}, "C_Q_MHz": {"r²SCAN": -35.4, "LAK": -37.1, "HSE06": -37.2}, "η": {"r²SCAN": 0.68, "LAK": 0.65, "HSE06": 0.65}}], "other_atoms_within_4_Å": {"columns": "the atom (and its neighbours), its distance from the defect in Å, C_Q in MHz in the perfect film in r²SCAN, the same here in r²SCAN, LAK and HSE06, and η here in r²SCAN", "rows": ["Ga 41 (4 O and 1 H, was 5 O) 1.89 9.9 -18.6 -18.8 -19.5 0.68", "O 106 (Ga3, was Ga4) 2.06 -2.58 4.75 4.43 4.91 0.67", "Ga 20 (4 O, was 5 O) 2.21 13.8 24.2 24.2 24.8 0.68", "O 108 (Ga3) 2.44 4.19 4.40 4.12 4.57 0.72", "O 119 (Ga3) 2.48 4.61 4.96 4.54 5.20 0.83", "O 93 (Ga3) 2.59 5.64 5.53 5.20 5.63 0.61", "O 80 (Ga3) 2.59 4.52 4.97 4.71 5.13 0.45", "O 168 (Ga3) 2.61 5.20 5.47 5.19 5.60 0.78", "O 143 (Ga3) 2.66 6.17 6.36 5.94 6.55 0.20", "O 126 (Ga3) 2.88 5.11 5.33 5.00 5.51 0.40", "Ga 27 (6 O) 3.01 13.8 14.1 14.2 14.4 0.43", "Ga 22 (4 O) 3.05 -23.5 -19.7 -19.8 -20.6 0.70", "Ga 2 (5 O) 3.15 19.6 15.8 15.6 16.2 0.43", "O 115 (Ga3) 3.54 4.67 4.43 4.20 4.59 0.66", "O 75 (Ga3) 3.57 5.30 4.75 4.37 4.99 0.26", "O 160 (Ga3) 3.64 5.27 5.35 4.99 5.54 0.72", "O 97 (Ga3) 3.77 5.24 3.87 3.68 3.98 0.79", "O 142 (Ga4) 3.78 2.21 -2.82 -2.71 -2.94 0.23"]}, "run_times": ["r²SCAN ground state, with core levels and field gradients, in VASP, 2 runs (180 atoms): 764 to 991 s each on 16 vCPUs (AMD EPYC).", "LAK ground state, with core levels and field gradients, in VASP (180 atoms): 854 s on 16 vCPUs (AMD EPYC).", "HSE06 ground state, with core levels and field gradients, in VASP (180 atoms): 3,676 s on 16 vCPUs (AMD EPYC)."]}